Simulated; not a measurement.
{"formula": "CaAlGeF", "space_group": "P4/nmm", "property": "effective masses", "method": {"name": "r²SCAN without spin–orbit coupling or phonons, as the bare bands' conductivity masses, averaged over each edge's carriers at 300 K", "program": "The DFT code and BoltzTraP2 26.3.1", "known_error": "In our tests against HSE06 with spin–orbit coupling, r²SCAN's mean masses were 8% off for the electrons of 12 semiconductors and 13% off for the holes of nine, which were mostly too light."}, "notes": ["A carrier's mass is the harmonic mean over directions.", "The distance to the next band is the least at one k-point, among the states within 0.1 eV of the edge.", "Values are capped at 50 mₑ. A heavier mass is only rough, and the interpolation's noise can make it far too light.", "Coordinates of k are in the reciprocal axes of the conventional cell."], "caution": "Some of these results are doubtful; see the notes after them.", "values": {"electron_mass_mₑ": 0.28, "electron_masses_by_direction_mₑ": {"in the ab plane": 0.19, "along c": 4.0}, "electron_density_of_states_mass_mₑ": 0.49, "effective_density_of_conduction_states_at_300_K_per_cm3": 8.7e+18, "conduction_bottom_at": "Γ", "distance_to_the_next_conduction_band_eV": 0.06, "hole_mass_mₑ": 0.33, "hole_masses_by_direction_mₑ": {"in the ab plane": 0.22, "along c": "over 50"}, "hole_density_of_states_mass_mₑ": 4.7, "effective_density_of_valence_states_at_300_K_per_cm3": 2.6e+20, "valence_top_at": "near k = (0.17, 0, 0.11)", "distance_to_the_next_valence_band_eV": 0.0}, "structure": {"origin_choice": 2, "cell": {"a": 4.002, "c": 8.962}, "sites": [["Ca", "2c", 0.25, 0.25, 0.3614], ["Al", "2a", 0.75, 0.25, 0], ["Ge", "2c", 0.25, 0.25, 0.8209], ["F", "2b", 0.75, 0.25, 0.5]], "relaxed_in": "r²SCAN", "starting_structure": "a calculated one from the Alexandria database"}, "ground_state": {"method": "r²SCAN", "program": "dft", "energy_above_hull_meV_per_atom": 42, "magnetic_order": "none"}, "notes_on_the_results": {"notes": ["Holes, whose edge lies at a point near k = (0.17, 0, 0.11): 0.22 mₑ in the ab plane and over 74 along c, with a harmonic mean of 0.33. Their density-of-states mass, with all bands and valleys, is 4.70 mₑ. At the edge's own wavevector, the next band lies 1.01 eV lower. Among the states within 0.1 eV of the edge, that vertical distance falls to zero.", "With spin–orbit coupling the valence top is at Γ, so the holes' masses may differ from these.", "The remaining notes are on the crystal's structure and ground state.", "In r²SCAN, a gap as narrow as this crystal's is often half the real one, or less."]}, "run_times": {"this_property": ["r²SCAN single point with band energies, 3 runs (8 atoms, 192 k-points): from 7 s (bands at 1 k-point) to 14 s (bands at 129 k-points) on 4 vCPUs (AMD EPYC), summing to 29 s.", "r²SCAN single point with band energies, 4 runs (8 atoms, 192 k-points): from 5 s (bands at 246 k-points) to 8 s (bands at 320 k-points) on 16 vCPUs (AMD EPYC), summing to 28 s.", "BoltzTraP2, band interpolation and Boltzmann transport (8 atoms, 4 bands, 648 irreducible k-points): 20 s on 4 vCPUs (AMD EPYC).", "Together these used 11 vCPU-minutes."]}}